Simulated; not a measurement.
{"material": "NiIn with Au on 5 of 12 Ni sites and Sb on 2 of 12 In sites", "family": "alloyed compounds of solder joints and wire bonds", "design": {"compound": "NiIn", "pad_additive": "Au", "pad_percent": 40, "solder_additive": "Sb", "solder_percent": 20}, "formula": "Ni7Au5In10Sb2", "started_from": "a structure of the plain compound from a list of calculated crystals, which a learned potential may have relaxed", "space_group_of_that_start": "P6/mmm", "method": "r²SCAN, at 0 K, with the cell and atoms relaxed and without spin–orbit coupling", "check_against_measurements": {"summary": "For plain compounds the change of volume passed its check against diffraction, where differences between two missed by 1.6 percentage points (root mean square, 106 crystals), or 2.1 for those of Fe and Co (19). So did an additive's effect on it in alloys without Fe or Co, missing by 0.8 in 10 series. The heat was compared with calorimetry on 52 crystals, and on 11 additions, whose effects it missed by 3.7 kJ for each mole of atoms, against a bar of 2.5, and the energy above rivals is unchecked.", "properties": {"change of volume": {"bar": "missed, with an error in an additive's effect of 1.01 percentage points in alloys with Fe or Co, the only ones that missed, against a bar of 1 and 1.7 for predicting no change", "least_change_taken_as_resolved": "2.2 percentage points"}, "heat of reaction": {"bar": "missed, with an error in a change of 11 kJ for each mole of atoms, against a bar of 8 and 27 for predicting no change", "least_change_taken_as_resolved": "11.1 kJ/mol of atoms"}}}, "warnings": "The compound is in the lowest of the ordered structures that were tried, which isn't always the one that is known, and it may form only when hot or under pressure. Most measured compounds of Cu, Ni, Fe and Co give out more heat than is calculated, so a positive heat needn't mean that one doesn't form. The rivals are the elements and a list of binary compounds, calculated in the same way, with no solid solutions or ternary compounds. Phonons aren't tested.", "volume_change_on_forming_from_the_solid_elements_percent": -4.7, "heat_of_formation_kJ_per_mole_of_atoms": -17.8, "energy_above_its_rivals_kJ_per_mole_of_atoms": 5.37, "rivals_lowest_mixture_by_shares_of_the_atoms": {"Au3In2": 0.26, "AuIn2": 0.156, "NiIn": 0.417, "NiSb": 0.167}, "largest_move_of_an_atom_on_relaxing_angstrom": 0.35, "largest_strain_of_the_cells_shape_percent": 2.6, "passes_the_test_of_stability": false, "test_of_stability": "On relaxing, no atom moves by over 0.6 Å and the cell's shape strains by at most 12%. The crystal also lies at most 5 kJ for each mole of atoms above its rivals, or, if the compound without additives already lies above its own rivals, at most 5 kJ more than that.", "volume_cubic_angstrom_per_atom": 19.348, "density_g_per_cm3": 9.968, "structure_before_relaxing": {"cell_angstrom": [[7.0708, 0.0, 0.0], [-1.3018, 6.9499, 0.0], [-2.8845, -3.4749, 9.4234]], "symbols": ["In", "In", "In", "Au", "Ni", "Au", "In", "Sb", "In", "Au", "Ni", "Ni", "Sb", "In", "In", "Au", "Ni", "Ni", "In", "In", "In", "Au", "Ni", "Ni"], "fractional_positions": [[0.16667, 0.66667, 0.83333], [0.83333, 0.83333, 0.66667], [0.75, 0.75, 0.0], [0.5, 0.75, 0.75], [0.75, 0.5, 0.75], [0.0, 0.5, 0.0], [0.66667, 0.16667, 0.83333], [0.33333, 0.33333, 0.66667], [0.25, 0.25, 0.0], [0.0, 0.25, 0.75], [0.25, 0.0, 0.75], [0.5, 0.0, 0.0], [0.66667, 0.66667, 0.33333], [0.33333, 0.83333, 0.16667], [0.25, 0.75, 0.5], [0.0, 0.75, 0.25], [0.25, 0.5, 0.25], [0.5, 0.5, 0.5], [0.16667, 0.16667, 0.33333], [0.83333, 0.33333, 0.16667], [0.75, 0.25, 0.5], [0.5, 0.25, 0.25], [0.75, 0.0, 0.25], [0.0, 0.0, 0.5]]}, "structure_after_relaxing": {"cell_angstrom": [[7.0239, 0.0049, 0.1094], [-1.2881, 6.9072, -0.0957], [-2.7227, -3.5588, 9.5664]], "symbols": ["In", "In", "In", "Au", "Ni", "Au", "In", "Sb", "In", "Au", "Ni", "Ni", "Sb", "In", "In", "Au", "Ni", "Ni", "In", "In", "In", "Au", "Ni", "Ni"], "fractional_positions": [[0.16576, 0.68177, 0.83249], [0.85191, 0.79357, 0.65023], [0.75393, 0.77429, 0.00505], [0.51837, 0.76371, 0.74958], [0.74661, 0.49408, 0.7454], [0.0, 0.5, -0.0], [0.63943, 0.19056, 0.84729], [0.34151, 0.31704, 0.65766], [0.24607, 0.22571, -0.00505], [-0.02376, 0.22322, 0.74233], [0.24575, -0.00451, 0.74153], [0.5, 0.0, -0.0], [0.65849, 0.68296, 0.34234], [0.36057, 0.80944, 0.15271], [0.25508, 0.75176, 0.50058], [0.02376, 0.77678, 0.25767], [0.25339, 0.50592, 0.2546], [0.5, 0.5, 0.5], [0.14809, 0.20643, 0.34977], [0.83424, 0.31823, 0.16751], [0.74492, 0.24824, 0.49942], [0.48163, 0.23629, 0.25042], [0.75425, 0.00451, 0.25847], [0.0, -0.0, 0.5]]}, "additives_sites": "One ordered arrangement, the lowest that the learned potential PET-MAD found on relaxing candidates. It also gave the starting volume.", "run_times": ["search of arrangements with the learned potential PET-MAD (24 atoms): 91 s on 16 vCPUs (Intel Xeon).", "r²SCAN relaxation of the cell (24 atoms): 1,351 s on 16 vCPUs (Intel Xeon).", "r²SCAN relaxation of the cell (24 atoms): 475 s on 60 vCPUs (AMD EPYC).", "r²SCAN bands in the DFT code (24 atoms): 103 s on 60 vCPUs (AMD EPYC)."]}